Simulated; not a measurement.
{"formula": "BaIrTeO6", "space_group": "P312", "property": "refractive index and optical absorption", "method": {"name": "r²SCAN by independent particles, moved to HSE06's gap, without excitons, local fields, phonons or spin–orbit coupling", "program": "dft", "known_error": "We have no test on magnets, and in our tests on 54 other crystals with direct gaps over 1.2 eV, it missed the refractive index measured below the gap by 3% on average."}, "notes": ["Spin–orbit coupling, which is left out, may change the gap and this spectrum.", "The onsets share the error of HSE06's gap. In our one test on a magnet of a 4d or 5d metal HSE06's gap was about 2 eV wider than the measured one, and in 44 magnetic insulators of 3d metals it missed by 0.7 eV on average.", "The remaining notes are on the crystal's structure and ground state.", "The magnetic orders were compared without spin–orbit coupling, which is strong on Ir, and can change which is lowest.", "r²SCAN can choose the wrong magnetic order, or give one to a crystal that really has none."], "caution": "Some of these results are doubtful; see the notes after them.", "structure": {"cell": {"a": 5.282, "c": 5.788}, "sites": [["Ba", "1a", 0, 0, 0], ["Ir", "1d", "1/3", "2/3", 0.5], ["Te", "1f", "2/3", "1/3", 0.5], ["O", "6l", 0.3815, 0.0069, 0.6884]], "relaxed_in": "r²SCAN", "starting_structure": "a calculated one from the Alexandria database"}, "values": {"refractive_index_at_long_wavelengths": 2.08, "electronic_permittivity": 4.32, "refractive_index_at_589_nm": 2.18, "refractive_index_at_589_nm_by_polarisation": {"across c": 2.32, "along c": 1.93}, "birefringence_at_long_wavelengths": 0.243, "birefringence_at_589_nm": 0.405, "abbe_number": null, "onset_of_direct_absorption_at_1_per_μm_eV": 1.86, "onset_above_band_gap_eV": 0.09, "onset_of_direct_absorption_at_10_per_μm_eV": 2.02, "direct_absorption_at_589_nm_per_μm": 11, "efficiency_of_an_ideal_solar_cell_0.5_μm_thick_by_direct_absorption_percent": 21.2}, "ground_state": {"method": "r²SCAN", "program": "dft", "energy_above_hull_meV_per_atom": 25, "magnetic_order": "ferromagnetic", "kind_of_order_is_decided_in_this_method": false}, "notes_on_the_results": {"notes": ["Every transition is moved up by 1.30 eV, which makes the least direct gap 1.80 eV, as in HSE06. The band gap in HSE06 is 1.78 eV, and without phonons nothing is absorbed between the two.", "The transition across r²SCAN's least direct gap is forbidden or nearly so: its Kane energy 2|p|²/m is under 0.01 eV. No transition at that point up to 3.0 eV higher has a mean Kane energy of 1 eV.", "The polarisations' onsets lie close together: their spread, from where one reaches 1 per μm to where all do, is 0.03 eV.", "Up to 9 eV, the mean ε₂, smoothed, has peaks of 2.0 at 2.1 eV, 3.2 at 4.7 eV and 5.8 at 7.4 eV.", "Light of 589 nm lies above the direct gap, so the index there is the real part of a complex one, which we haven't tested and which can change fast with the wavelength. The mean index doesn't rise from 656 nm to 486, where it is 2.48 and 1.82, so it has no Abbe number.", "Sunlight (AM1.5G) offers 20.3 mA/cm² above the band gap of 1.78 eV, of which a film 500 nm thick on a mirror, with no reflection at its front, absorbs 15.7. With only the radiative loss of a perfect absorber with that gap, a film's efficiency would be 21.2%. That is as uncertain as the absorption near the edge.", "The shift exceeds the gap that it corrects, so the strength of the absorption near the edge is uncertain. Where that absorption is strong, the index is uncertain too, even at long wavelengths. In a magnet one shift for all transitions is crude, and those within an ion's own shell, which colour many such crystals, are missing. Its magnetic order, with its orbitals, has less symmetry than the given structure, and so adds to any difference between polarisations. Domains, or warmth, would average that part out. If p, d or f levels of Ir and Te form a band edge, spin–orbit coupling mixes them, which can brighten a weak or forbidden transition, though not one that parity forbids.", "The order of its spins splits polarisations that the given structure makes alike, so the spread of the onsets is unsure, and the birefringence may owe something to that order.", "HSE06 can hold up moments and open a false gap in a compound of a 4d or 5d metal that is really a metal, as many ruthenates and molybdates are.", "The remaining notes are on the crystal's structure and ground state.", "The magnetic order is undecided, since an order that lay near or below parallel spins in rougher runs has no final run on this structure.", "A distortion to a lower symmetry strains the crystal by up to 0.9% and shifts atoms by up to 0.07 Å, which is averaged out in the structure that is given.", "Without a U, the gap in r²SCAN of a compound with moments on an open d shell can be several times too narrow."]}, "run_times": {"this_property": ["HSE06 single point with band energies (18 atoms, 36 k-points, bands at 5 k-points, spin-polarised): 97 s on 16 vCPUs (AMD EPYC).", "r²SCAN single point with independent-particle optics, 2 runs (18 atoms, 147 k-points, spin-polarised): 66 s (1 k-point for the optics, 44 empty bands) and 17 min (79 empty bands) on 16 vCPUs (AMD EPYC).", "Together these used 5.1 vCPU-hours."]}}